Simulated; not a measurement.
{"formula": "SrCdOS", "space_group": "P6_3mc", "property": "refractive index and optical absorption", "method": {"name": "r²SCAN by independent particles, moved to HSE06's gap, without excitons, local fields, phonons or spin–orbit coupling", "program": "dft", "known_error": "In our tests on 54 crystals with direct gaps over 1.2 eV, it missed the refractive index measured below the gap by 3% on average, while Abbe numbers were about a quarter too high, and absorption near the edge was often only half the measured."}, "notes": ["The onsets share the error of HSE06's gap. In our tests on 150 semiconductors to which it gave 1 to 4 eV, HSE06 missed the measured gap by 0.3 eV on average, and was up to about 1 eV too narrow in ionic ones.", "The remaining notes are on the crystal's structure and ground state.", "The gap of an oxide of Zn, Cd, In or tetravalent Sn in r²SCAN is often half the real one."], "values": {"refractive_index_at_long_wavelengths": 2.09, "electronic_permittivity": 4.36, "refractive_index_at_589_nm": 2.18, "refractive_index_at_589_nm_by_polarisation": {"across c": 2.2, "along c": 2.13}, "birefringence_at_long_wavelengths": 0.055, "birefringence_at_589_nm": 0.068, "abbe_number": 15, "onset_of_direct_absorption_at_1_per_μm_eV": 3.03, "onset_above_band_gap_eV": 0.03, "onset_of_direct_absorption_at_10_per_μm_eV": 3.96, "direct_absorption_at_589_nm_per_μm": 0, "efficiency_of_an_ideal_solar_cell_0.5_μm_thick_by_direct_absorption_percent": 4.2}, "structure": {"cell": {"a": 4.03, "c": 12.288}, "sites": [["Sr", "2b", "1/3", "2/3", 0], ["Cd", "2a", 0, 0, 0.2336], ["O", "2a", 0, 0, 0.0612], ["S", "2b", "1/3", "2/3", 0.3217]], "relaxed_in": "r²SCAN", "starting_structure": "a calculated one from the Open Quantum Materials Database"}, "ground_state": {"method": "r²SCAN", "program": "dft", "energy_above_hull_meV_per_atom": 0, "magnetic_order": "none"}, "notes_on_the_results": {"notes": ["Every transition is moved up by 0.60 eV, which makes the least direct gap 3.00 eV, as in HSE06. That is also its band gap.", "The transition across r²SCAN's least direct gap, at Γ, is allowed: its Kane energy 2|p|²/m is 4.97 eV, as a mean over polarisations (7.5 across c and 0.00 along c). That is summed over the 2 transitions within about 0.03 eV of the lowest. Another strong transition lies only 0.14 eV higher, and isn't counted.", "Some polarisation reaches 1 per μm at 3.01 eV, and at 3.16 eV all of them do, a spread of 0.15 eV. By axis, it is first reached at 3.01 eV across c and 3.16 eV along c.", "Up to 10 eV, the mean ε₂, smoothed by 0.1 eV, has peaks of 4.4 at 5.5 eV, 6.8 at 6.4 eV, 8.0 at 7.4 eV and 5.8 at 8.3 eV.", "Sunlight (AM1.5G) offers 1.9 mA/cm² above the band gap of 3.00 eV, of which a film 500 nm thick on a mirror, with no reflection at its front, absorbs 1.7. With only the radiative loss of a perfect absorber with that gap, a film's efficiency would be 4.2%."]}, "run_times": {"this_property": ["HSE06 single point (8 atoms, 72 k-points): 25 s on 16 vCPUs (AMD EPYC).", "r²SCAN single point with independent-particle optics (8 atoms, 147 k-points, 86 bands, k·p interpolation between the k-points): 25 s on 4 vCPUs (Intel Xeon).", "r²SCAN single point with independent-particle optics (8 atoms, 147 k-points, 1 k-point for the optics, 24 empty bands): 9 s on 4 vCPUs (Intel Xeon).", "Together these used 8.9 vCPU-minutes."]}}